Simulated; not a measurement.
{"formula": "Cs3PuSb2Te6", "space_group": "C2/m", "property": "Bader charges", "method": {"name": "r²SCAN+rVV10, with Bader's analysis of the density", "program": "our DFT code", "known_error": "In our tests on over 100 crystals, our DFT code's and VASP's mean charges of an element differed by 0.01 e in the median, and by about 0.3 e at most, in perchlorates, where our DFT code's match a calculation with all the electrons."}, "notes": ["A Bader charge is not an oxidation state: in a salt it's usually smaller, and in an alloy it also counts how the atoms share the space.", "Our own script averages the atoms' charges, and gives any maximum of the density on a bond between two like atoms of a non-metal or metalloid to those atoms.", "The values leave out spin–orbit coupling.", "The remaining notes are on the crystal's structure and ground state.", "A partly filled 5f shell has several states in r²SCAN, and a calculation can end in one that is up to 0.1 eV per atom above the lowest, with another gap and another ranking of the magnetic orders.", "With moments on an open 5f shell, the gap in r²SCAN+rVV10 was typically one to two thirds of HSE06's in our tests, both without spin–orbit coupling, which may narrow them.", "r²SCAN+rVV10 can choose the wrong magnetic order, or give one to a crystal that really has none."], "caution": "The crystal's structure or ground state is in some doubt; see the notes after the results.", "structure": {"cell": {"a": 7.889, "b": 13.661, "c": 9.211, "beta": 106.51}, "sites": [["Cs", "2a", 0, 0, 0], ["Cs", "4g", 0, 0.3357, 0], ["Pu", "2d", 0, 0.5, 0.5], ["Sb", "4h", 0, 0.1667, 0.5], ["Te", "4i", 0.2235, 0, 0.689], ["Te", "8j", 0.2335, 0.3302, 0.6912]], "relaxed_in": "r²SCAN+rVV10", "starting_structure": "a calculated one from the Alexandria database"}, "values": {"mean_charges_e": {"Cs": 0.75, "Pu": 1.61, "Sb": 0.74, "Te": -0.89}, "mean_basin_volumes_Å3": {"Cs": 40.6, "Pu": 24.0, "Sb": 25.7, "Te": 46.5}}, "ground_state": {"method": "r²SCAN+rVV10", "program": "our DFT code", "energy_above_hull_meV_per_atom": 19, "magnetic_order": "antiferromagnetic"}, "notes_on_the_results": {"notes": ["The remaining notes are on the crystal's structure and ground state.", "The ground state's moments on plutonium are the spins alone, without the orbital moments that spin–orbit coupling brings. The real moments on plutonium, and their order, may be quite different, or they may vanish."]}, "run_times": {"this_property": ["Our DFT code, r²SCAN+rVV10 single point with Bader charges (24 atoms, 72 k-points, spin-polarised): 6.8 min on 16 vCPUs (AMD EPYC)."]}}